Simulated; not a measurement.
{"formula": "CaB12H12", "space_group": "C2/c", "property": "effective masses", "method": {"name": "r²SCAN without spin–orbit coupling or phonons, as the bare bands' conductivity masses, averaged over each edge's carriers at 300 K", "program": "The DFT code and BoltzTraP2 26.3.1", "known_error": "We have no test on bands as narrow as its holes', whose masses depend strongly on the functional, and whose real carriers often hop as small polarons, while in our tests the electrons' masses of 12 semiconductors were 8% off HSE06's."}, "notes": ["A carrier's mass is the harmonic mean over directions.", "The distance to the next band is the least at one k-point, among the states within 0.1 eV of the edge.", "Coordinates of k are in the reciprocal axes of the conventional cell.", "The remaining notes are on the crystal's structure and ground state.", "The gap in r²SCAN is typically 20 to 30% too narrow, by our tests."], "values": {"electron_mass_mₑ": 0.72, "electron_masses_by_direction_mₑ": {"at 3° from c": 0.55, "along b": 0.85, "at 3° from the normal to the bc plane": 0.86}, "electron_density_of_states_mass_mₑ": 0.7, "effective_density_of_conduction_states_at_300_K_per_cm3": 1.5e+19, "conduction_bottom_at": "Γ", "distance_to_the_next_conduction_band_eV": 0.32, "hole_mass_mₑ": 5.6, "hole_masses_by_direction_mₑ": {"at 11° from [10−1]": 3.8, "at 22° from the normal to the bc plane": 6.3, "along b": 8.6}, "hole_density_of_states_mass_mₑ": 7.8, "effective_density_of_valence_states_at_300_K_per_cm3": 5.5e+20, "valence_top_at": "near k = (0.17, 0, −0.06)", "distance_to_the_next_valence_band_eV": 0.0}, "structure": {"cell": {"a": 6.923, "b": 12.484, "c": 10.692, "beta": 90.61}, "sites": [["Ca", "4e", 0, 0.1703, 0.25], ["B", "8f", 0.0371, 0.163, 0.9066], ["B", "8f", 0.083, 0.0486, 0.8133], ["B", "8f", 0.0837, 0.2783, 0.8137], ["B", "8f", 0.1558, 0.2337, 0.6639], ["B", "8f", 0.1586, 0.0917, 0.6622], ["B", "8f", 0.2306, 0.163, 0.7995], ["H", "8f", 0.0679, 0.1628, 0.0167], ["H", "8f", 0.1055, 0.3378, 0.1625], ["H", "8f", 0.1448, 0.3599, 0.8573], ["H", "8f", 0.1481, 0.0309, 0.3612], ["H", "8f", 0.2297, 0.4575, 0.3987], ["H", "8f", 0.2347, 0.2155, 0.3988]], "relaxed_in": "r²SCAN", "starting_structure": "a calculated one from the Materials Project"}, "ground_state": {"method": "r²SCAN", "program": "dft", "energy_above_hull_meV_per_atom": 0, "magnetic_order": "none"}, "run_times": {"this_property": ["r²SCAN single point with band energies, 6 runs (50 atoms, 24 k-points): from 6 s (bands at 1 k-point) to 33 s (bands at 320 k-points) on 16 vCPUs (AMD EPYC), summing to 2.0 min.", "BoltzTraP2, band interpolation and Boltzmann transport (50 atoms, 15 bands, 530 irreducible k-points): 8 s on 4 vCPUs (AMD EPYC).", "Together these used 33 vCPU-minutes."]}}